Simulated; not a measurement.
{"formula": "CaZnSi2O6", "space_group": "C2/c", "property": "point defect", "of": {"defect": "Co on Zn's site"}, "method": {"name": "HSE06 supercell at one k-point, with the atoms held where r²SCAN left them after a search in PBEsol, and corrected for its size", "program": "VASP 6.6.1, with our DFT code for the band gap and the permittivities, and pydefect 0.10.1 for the correction", "known_error": "Twelve levels of V to Ni in five semiconductors, none an oxide or halide, lay 0.2 eV too near the valence band on average and up to 0.75."}, "notes": ["Charges from +3 to −1 were calculated, in a supercell of 80 atoms whose images lie 9.8 Å apart. There, at one mean-value k-point, away from Γ, VASP relaxed 26 defect structures with PBEsol, and then, with r²SCAN, the best at each charge that the defect held. A relaxation stops, often at its first step in the second functional, once it is predicted to gain under 4 meV more in the first or 8 meV in the second, and that gain is counted. One that runs out of steps may have up to 50 meV left. The size correction (after Kumagai and Oba) uses a static permittivity of 8.1 to 10.8 by axis.", "VASP then ran HSE06 on four of the defect's structures and on the perfect cell, with the atoms held. Those are the states that were stable in r²SCAN or might become so, with any other spin that lay lowest in PBEsol but that neither of the two could hold, and the hybrid hasn't tested any other charge. The valence-band top is the perfect cell's highest level, moved by r²SCAN's step from its k-point to the true top, and the gap of 6.2 eV is HSE06's by our DFT code.", "Where Co has a partly filled d or f shell, its levels are less sure, since its structures and spins come from semilocal functionals, and a hybrid too can misplace such a shell.", "Only the nearest neighbours are listed, so longer bonds may be left out.", "The remaining notes are on the crystal's structure and ground state.", "The gap in r²SCAN is typically 20 to 30% too narrow, by our tests."], "caution": "Some of these results are doubtful; see the notes after them.", "structure": {"cell": {"a": 9.815, "b": 8.95, "c": 5.256, "beta": 105.93}, "sites": [["Ca", "4e", 0, 0.2009, 0.25], ["Zn", "4e", 0, 0.5943, 0.25], ["Si", "8f", 0.2136, 0.0927, 0.7699], ["O", "8f", 0.1164, 0.4111, 0.1439], ["O", "8f", 0.1396, 0.2492, 0.6775], ["O", "8f", 0.1499, 0.0186, 0.005]], "relaxed_in": "r²SCAN", "starting_structure": "a measured one from the Crystallography Open Database"}, "values": {"host_band_gap_eV": 6.17, "stable_charges": [1, 0, -1], "further_charges_may_be_stable": true, "transition_levels": [{"charges": "+1/0", "above_valence_band_eV": 1.32, "below_conduction_band_eV": 4.86}, {"charges": "0/-1", "above_valence_band_eV": 5.77, "below_conduction_band_eV": 0.4}]}, "ground_state": {"method": "r²SCAN", "program": "our DFT code", "energy_above_hull_meV_per_atom": 10, "magnetic_order": "none"}, "notes_on_the_results": {"notes": ["The study in r²SCAN has these doubts. At a charge of +2, but for the move of the valence-band top to HSE06's, holes are bound hardly more deeply than in the perfect crystal, if at all, and may lie on the host. So that charge isn't counted. Whether a charge more positive than +1 is stable isn't known, since that turns on an energy that this method can't give. The hybrid ran only on its structures, so a level beside a charge of +2 isn't settled here either.", "As the Fermi level rises through the gap, the defect's charge goes from +1 to 0, then −1. (+1/0) lies 1.32 eV above the valence-band top and 4.86 eV below the conduction-band bottom. (0/−1) lies 5.77 eV above the valence-band top and 0.40 eV below the conduction-band bottom.", "Counting from the valence-band top, the study from r²SCAN's energies, in the same gap, has (+2/+1) at 0.40 eV; (+1/0) at 2.02 eV; (0/−1) at 5.40 eV. Not all of that study's levels are settled.", "At a charge of +1, it has 6 O at 1.93 to 1.97 Å, where Zn had 6 O at 2.07 to 2.16 Å. At a charge of 0, with three unpaired electrons and 93% of the atoms' spin on one Co, it has 6 O at 2.07 to 2.14 Å, where Zn had 6 O at 2.07 to 2.16 Å. At a charge of −1, with two unpaired electrons and 95% of the atoms' spin on one Co, it has 6 O at 2.13 to 2.26 Å, where Zn had 6 O at 2.07 to 2.16 Å.", "In r²SCAN another spin lay about as low at a charge of +1. The hybrid may not have been run with that spin, so such a charge may be more stable than it seems here.", "HSE06 often makes so wide a gap too narrow, by a few tenths of an eV or, in the widest, by over 2 eV, so levels may lie further from one edge or both than is given, and one just inside the true gap may be missed."]}, "run_times": {"this_property": ["Our DFT code, r²SCAN single point (20 atoms, 45 k-points): 12 s on 4 vCPUs (AMD EPYC).", "Our DFT code, HSE06 single point with band energies (20 atoms, 30 k-points, bands at 2 k-points): 49 s on 16 vCPUs (AMD EPYC).", "Our DFT code, r²SCAN single point with band energies (20 atoms, 90 k-points, bands at 4 k-points): 29 s on 4 vCPUs (AMD EPYC).", "Our DFT code, r²SCAN DFPT Γ-point phonons, permittivity and Born charges with their ground state (20 atoms, 45 k-points, further k-points of its own for the field's response): 28 s on 16 vCPUs (AMD EPYC).", "pydefect, finite-size charge corrections, 33 runs: 2 to 3 s each on 4 vCPUs (AMD EPYC), summing to 84 s.", "Its runs, timed or not, include those on the perfect crystal, and the semilocal search for the defect's structures."]}}